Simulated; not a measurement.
{"formula": "NaCdPuCl6", "space_group": "P-31c", "property": "band gap", "method": {"name": "HSE06, without phonons or spin–orbit coupling", "program": "dft", "known_error": "We have no test on such magnets, and in our tests on four magnetic dioxides of actinides HSE06 missed the measured gap by 0.3 eV on average."}, "notes": ["The least direct gap is taken within one spin.", "Spin–orbit coupling, which is left out, splits a partly filled f shell, and may change this gap markedly.", "The remaining notes are on the crystal's structure and ground state.", "A partly filled 5f shell has several states in r²SCAN, and a calculation can end in one that is up to 0.1 eV per atom above the lowest, with another gap and another ranking of the magnetic orders.", "r²SCAN puts the filled 5f levels of plutonium too high and the empty ones too low, so the real gap may be much wider than r²SCAN's, as it was by 1.5 to 2 eV in our tests of three dioxides.", "r²SCAN+rVV10 can choose the wrong magnetic order, or give one to a crystal that really has none."], "caution": "The crystal's structure or ground state is in some doubt; see the notes after the results.", "values": {"band_gap_eV": 3.68, "gap_type": "indirect", "valence_top_at": "Γ", "conduction_bottom_at": "M", "least_direct_gap_eV": 3.71, "least_direct_gap_at": "Γ", "band_gap_with_spin_orbit_eV": null}, "structure": {"cell": {"a": 6.813, "c": 12.033}, "sites": [["Na", "2b", 0, 0, 0], ["Cd", "2c", "1/3", "2/3", 0.25], ["Pu", "2d", "2/3", "1/3", 0.25], ["Cl", "12i", 0.0111, 0.3512, 0.1265]], "relaxed_in": "r²SCAN+rVV10", "starting_structure": "a calculated one from the Alexandria database"}, "ground_state": {"method": "r²SCAN+rVV10", "program": "dft", "energy_above_hull_meV_per_atom": 43, "band_gap_eV": 1.14, "band_gap_with_spin_orbit_eV": 1.0, "magnetic_order": "ferromagnetic", "kind_of_order_is_decided_in_this_method": false}, "notes_on_the_results": {"notes": ["Both edges belong to the majority spin.", "HSE06 with spin–orbit coupling isn't set up here for magnets. The change that the coupling makes in r²SCAN+rVV10 would leave a gap of 3.53 eV, but what it does to this partly filled shell there needn't hold in HSE06.", "The remaining notes are on the crystal's structure and ground state.", "The ground state's moments on plutonium are the spins alone, without the orbital moments that spin–orbit coupling brings. The real moments on plutonium, and their order, may be quite different, or they may vanish.", "The magnetic order is undecided, since the lowest states are too close to rank with confidence.", "A distortion to a lower symmetry strains the crystal by up to 0.6% and shifts atoms by up to 0.01 Å, which is averaged out in the structure that is given."]}, "run_times": {"this_property": ["HSE06 single point with band energies, 2 runs (18 atoms, 18 k-points, bands at 5 k-points, spin-polarised): 7.8 to 11 min each on 16 vCPUs (Intel Xeon).", "PBEsol+U single point, 2 runs (18 atoms, 12 k-points, spin-polarised): 82 s to 2.0 min each on 4 vCPUs (Intel Xeon).", "PBEsol+U search for the lowest filling of the orbitals (18 atoms, 12 k-points, spin-polarised, light settings): 3.3 min on 4 vCPUs (Intel Xeon).", "Together these used 5.4 vCPU-hours."]}}